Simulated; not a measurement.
{"formula": "Pr2TiO5", "space_group": "Pnma", "property": "Bader charges", "method": {"name": "r²SCAN, with Bader's analysis of the density", "program": "our DFT code", "known_error": "In our tests on ten compounds of lanthanides with 4f in the core, our DFT code's charge on the lanthanide was 0.03 to 0.08 e higher than VASP's, and no other element's differed by more."}, "notes": ["Sites are numbered by element in the order of the structure's list, and are given only where an element's atoms differ by 0.05 e or more.", "A Bader charge is not an oxidation state: in a salt it's usually smaller, and in an alloy it also counts how the atoms share the space.", "Our own script averages the atoms' charges, and gives any maximum of the density on a bond between two like atoms of a non-metal or metalloid to those atoms.", "The remaining notes are on the crystal's structure and ground state.", "Pr is calculated as trivalent, with its 4f electrons held in the core, so their moment and levels are left out. Its PAW file is pslibrary's, regenerated with an added f projector that was set by agreement with VASP.", "Pr's filled 4f level can really lie above the anions' bands, and narrow the gap greatly.", "The gap in r²SCAN is usually too narrow, unless a real 4f level lies inside it."], "structure": {"cell": {"a": 10.866, "b": 3.878, "c": 11.531}, "sites": [["Pr", "4c", 0.1031, 0.25, 0.2186], ["Pr", "4c", 0.138, 0.25, 0.5562], ["Ti", "4c", 0.1852, 0.25, 0.8744], ["O", "4c", 0.0264, 0.25, 0.8392], ["O", "4c", 0.2229, 0.25, 0.0338], ["O", "4c", 0.2641, 0.25, 0.3772], ["O", "4c", 0.2695, 0.25, 0.7299], ["O", "4c", 0.4907, 0.25, 0.1036]], "relaxed_in": "r²SCAN", "starting_structure": "a calculated one from the Materials Project"}, "values": {"mean_charges_e": {"Pr": 2.24, "Ti": 2.27, "O": -1.35}, "charges_of_unlike_sites_e": {"O1": -1.27, "O2": -1.34, "O3": -1.33, "O4": -1.35, "O5": -1.45}, "mean_basin_volumes_Å3": {"Pr": 17.4, "Ti": 7.8, "O": 15.8}}, "ground_state": {"method": "r²SCAN", "program": "our DFT code", "energy_above_hull_meV_per_atom": 0, "magnetic_order_without_4f_moments": "none"}, "run_times": {"this_property": ["Our DFT code, r²SCAN single point with Bader charges (32 atoms, 90 k-points): 35 s on 16 vCPUs (AMD EPYC)."]}}